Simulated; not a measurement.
{"formula": "Zn2MoO4(TeO3)", "space_group": "P2_1", "property": "the band gap in LAK, TASK, mTASK or HLE17, semilocal stand-ins for a hybrid", "method": {"name": "a meta-GGA made for gaps, starting from the crystal as relaxed in r²SCAN", "program": "VASP 6.6.1", "settings": {"functional": "HLE17"}, "run_in": "HLE17", "in_general": "Each meta-GGA is self-consistent on the ground state's structure and magnetic order, without spin–orbit coupling. In our tests against measured gaps, mean errors for s–p semiconductors and wide-gap insulators were: TASK +0.1 and −0.5 eV, mTASK +0.4 and +0.5, LAK −0.2 and −2.4, HLE17 −0.3 and −1.7, and r²SCAN −0.6 and −2.5. All were low for oxides with empty d shells, and TASK averaged −0.7 in oxides and fluorides. VASP gives the levels, and our own scripts find the band edges. Any check in GPAW calls Libxc through a wrapper of our own for LAK and HLE17, and makes some of its PAW files afresh.", "caveats": ["HLE17's authors scaled its exchange and correlation empirically, partly to match semiconductors' measured band gaps, and this crystal may have been among those used."]}, "structure": {"cell": {"a": 5.163, "b": 8.43, "c": 7.267, "beta": 99.53}, "sites": [["Zn", "2a", 0.0233, 0, 0.2616], ["Zn", "2a", 0.4476, 0.176, 0.9859], ["Mo", "2a", 0.4227, 0.67, 0.4832], ["Te", "2a", 0.0141, 0.8886, 0.8574], ["O", "2a", 0.1882, 0.346, 0.954], ["O", "2a", 0.2057, 0.6972, 0.8689], ["O", "2a", 0.2212, 0.5204, 0.5522], ["O", "2a", 0.2454, 0.8484, 0.4473], ["O", "2a", 0.2522, 0.9891, 0.0487], ["O", "2a", 0.2872, 0.1935, 0.3453], ["O", "2a", 0.4966, 0.1096, 0.7337]], "relaxed_in": "r²SCAN", "starting_structure": "a measured one from the Crystallography Open Database"}, "values": {"band_gap_in_HLE17_in_eV": 3.62, "excess_of_the_least_direct_gap_over_the_band_gap_in_HLE17_in_eV": 0.04}, "notes_on_the_results": {"notes": ["Band gap in HLE17, by VASP, on the structure that r²SCAN gave: 3.62 eV, indirect, from a point near k = (0.11, 0, −0.43) to Γ. The least direct gap is 3.66 eV, at Γ. Here k is in the reciprocal axes of the conventional cell.", "Band gap in r²SCAN itself, by our DFT code in the ground state: 3.82 eV, indirect, from a point near k = (0, 0.33, 0) to Γ."]}, "run_times": {"this_calculation": ["VASP, HLE17 ground state and band-edge search (22 atoms, 36 k-points): 14 min on 16 vCPUs (AMD EPYC)."]}}